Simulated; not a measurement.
{"defect": "a dangling bond on Ge, backed by two Ge and one O", "passivant": "Sb in place of the Ge", "place": "0.8 Å into the Ge from interface 1, Ge(001) under GeO₂", "stack": "GeO₂ on Ge(001)", "series": ["one dangling bond's passivants (at H99, a dangling bond on Ge, backed by two Ge and one O) in a stack of GeO₂ on Ge(001), by the passivant", "Sb in place of the Ge on the dangling bonds in a stack of GeO₂ on Ge(001)"], "model": "The clean cell has 193 atoms and is 11.4 × 11.4 Å in the plane. It repeats 18 Å of Ge and 11 Å of amorphous GeO₂, with no vacuum. In the plane the Ge has r²SCAN's lattice constant (a = 5.677 Å). The film is one small, fully bonded network of about 3.6 g/cm³, which stands in for the glass. The channel's atoms with one, two and three bonds to O number 4, 4 and 0 at interface 1, and 1, 4 and 3 at interface 2. The cell is one of 48 networks that were annealed by switching bonds under a model of springs, with six H atoms on chosen sorts of site. The learned potential PET-MAD relaxed the lowest, and r²SCAN chose among eight for a low energy, a clean gap, a small field in the channel and a usual density. The cell was aged until 47 anneals and pushes with PET-MAD proposed nothing that r²SCAN put 0.01 eV lower. r²SCAN then relaxed its atoms and its period. A real interface has many local structures, and this is only one.", "method": "Plane-wave PAW DFT in our DFT code, with waves that fade out about a cutoff of 510 eV and end at 561, the one k-point (¼, ¼, ¼) and 0.01 eV of Gaussian smearing. The meta-GGA r²SCAN and the screened hybrid HSE06 each relaxed all the atoms, at a fixed lattice. The learned potential PET-MAD, which knows no charge, relaxed 11 starts of the bare defect and 14 with the passivant, and proposed their forms. Rough neutral single points, and then the relaxed states' orbitals, suggested which charges could be stable with the Fermi level between about -1.6 and 1.6 eV on HSE06's scale below. No charge past ±4 was tried, nor past ±2 in a cell that differs from the clean one only by an O atom or an added H. r²SCAN relaxed the likeliest forms, and any that were built by rule, with the charge +1, 0 or −1 when bare and +3, +2, +1 or 0 with the passivant. HSE06 relaxed the lowest of them, and further starts. Each charge's lowest state was then solved again with a free spin and a search for lower electronic states. A charge counts only if it stays at the defect, and its periodic images are removed by this study's own solution of Komsa and Pasquarello's model for layered dielectrics. The single points are only of the charges that HSE06 holds. So small a cell can't show a shallow level. A layer's band edges are calculated apart, in the same functional on a k-mesh, and lined up by the potential at its inner atoms. They are the bulk material's, and lack a thin layer's confinement, though a monolayer's are those of the lone sheet. A crystal's have r²SCAN's shift from spin–orbit coupling, which nothing else has, and a glass's lie in the tails of its bands. No energy has vibrations or temperature.", "known_errors": "Against 10 measured activation energies of H₂'s reaction with dangling bonds and of the H's loss, with zero-point terms, HSE06 was 0.35 eV off on average (16% of their size). That missed our marks, but beat predicting no change between like cases. The others' mean misses were: HISS 0.36 eV (17%), r²SCAN 0.39 eV (18%). At the Si and Ge of a channel, its barriers counted from H₂ in the gas were on average 0.33 eV too low (21%), and its energies to free an H atom 0.48 eV too high (18%). Some of the measured barriers count from H₂ dissolved in the oxide, which could move that first error by 0.1 eV (6%) either way. Those are all in Si, SiGe, SiC or SiO₂, and no other material's, passivant's or step's energy was checked. r²SCAN's anharmonic X–H stretches were on average 2.6% from 12 measured ones, some of them on free surfaces. That failed our check, as it did no better between like cases than predicting no change. Against 10 measured levels of dangling bonds at Si and SiC under SiO₂, HSE06 was 0.58 eV off on average (28% of the gap). That failed our check, as it did no better between like cases than predicting no change. On Si its +1/0 levels were on average 0.31 eV too low (28%), and its 0/−1 levels 0.13 eV too high (12%). On SiC those of a C adatom over a second-layer C, which may not be the measured centre, were 2.01 eV too high (62%). Against 46 measured levels of main-group defects in bulk crystals, placed in the middle of such stacks' channels, HSE06 gave a value for 43, and was 0.13 eV off on average (7% of the gap). That missed our marks, but beat predicting no change between like cases. Against 24 measured levels of transition metals placed likewise, HSE06 was 0.18 eV off on average (13% of the gap). That passed our check. Against 9 measured levels in insulators, which are less surely assigned, HSE06 gave a value for 7, and was 0.54 eV off on average (8% of the insulator's calculated gap), mostly too low. That missed our marks, but beat predicting no change between like cases. Against 36 measured valence offsets at insulators, HSE06 was 0.73 eV off on average (36% of their size), mostly too low. That missed our marks, but beat predicting no change between like cases. HSE06's isotropic hyperfine couplings were a median of 22% from 9 measured ones. That missed our marks, but beat predicting no change between like cases. This stack's HSE06 barrier for holes from Ge into amorphous GeO₂, as a mean over its interfaces, is 0.64 eV (16%) under the median of 3 laboratories' measurements, which span 0.9 eV. A 4×4 k-mesh moved r²SCAN's formation energies of seven defects by up to 0.03 eV (about 1%) in a stack on Si that is 12 Å wide, and a Si vacancy's by 0.18 eV (about 5%) in one of 11 Å. The search for forms had one round unless the method says two, and it can miss a lower one, above all in a glass. After one round, a harder search put some charge over 0.1 eV lower in r²SCAN in 18 of 70 random defects, by 0.55 eV on average (19% of those formation energies) and up to 1.3. After two, a third round did so in 8 of 50 others, by 0.47 eV on average (23% of those formation energies) and up to 1.0. A state with fewer than two unpaired electrons had our DFT code's light search for lower electronic states, and its standard one lowered none of 180 such states. In 139 defects, VASP's r²SCAN levels on the same structures differed by 0.02 eV on average (0.8% of the first layer's HSE06 gap). In 73 cases drawn at random, a wider search from another seed found a passivated form over 0.1 eV lower in r²SCAN for 21, by up to 3.44 eV (74% of its binding energy). In 69 cases, VASP's r²SCAN binding energy on the same structures differed by 0.03 eV on average (0.5%).", "notes": ["At a level outside the gap of Ge, one of the two charges would in time give its carrier to those bands. It stays at the defect here, since this thin cell's gap is wider or its own atoms hold it."], "conventions": "Edges, levels and orbitals count from each functional's own valence edge of Ge, where that layer comes nearest to the bare defect. A built-in field makes that edge vary with depth, which moves any energy that changes the charge. A binding energy is what it takes to remove the passivant, and a reaction energy is negative where passivation gives energy off. A solid element has its r²SCAN structure, a dense k-mesh, and no spin unless it's Cr, Mn, Fe, Co or Ni. An energy at an edge or at mid-gap has the Fermi level there in Ge, and each defect in its lowest held charge. Atoms keep their numbers in the clean stack, added ones follow those, and z runs across the layers. Each near atom is at its periodic image nearest the defect, so a bond may cross the cell's edge. An IAO charge is an atom's charge in our DFT code's intrinsic atomic orbitals.", "band_edges_eV": {"HSE06": {"Ge": {"valence": 0.0, "conduction": 0.67}, "amorphous GeO₂": {"valence": -3.55, "conduction": 1.64}}, "HISS": {"Ge": {"valence": 0.0, "conduction": 0.93}, "amorphous GeO₂": {"valence": -4.05, "conduction": 2.23}}, "TASK": {"Ge": {"valence": 0.0, "conduction": 0.73}, "amorphous GeO₂": {"valence": -3.13, "conduction": 2.1}}, "r²SCAN": {"Ge": {"valence": 0.0, "conduction": 0.26}, "amorphous GeO₂": {"valence": -2.88, "conduction": 1.06}}, "G₀W₀ from HSE06, in the bulk crystal, on HSE06's scale, with no like correction to the defect's levels": {"known_error": "G₀W₀'s edges aren't shown to be better than the hybrids'.", "Ge": {"valence": -0.51, "conduction": 0.27}}}, "reaction_energy_at_mid-gap_eV": {"exchanging atoms with rhombohedral Sb and Ge": {"HSE06": -0.37, "HISS": -0.53, "r²SCAN": -0.4}}, "effect on the gap of Ge": {"bare, it has a deep level in the gap; with the passivant, it is neutral across the gap": ["HSE06", "HISS", "TASK", "r²SCAN"]}, "lowest_held_charges_as_the_Fermi_level_rises_through_that_gap": {"bare": {"HSE06": ["0", "−1"], "HISS": ["+1", "0", "−1"], "TASK": ["0", "−1"], "r²SCAN": ["0", "−1"]}, "passivated": {"HSE06": ["0"], "HISS": ["0"], "TASK": ["0"], "r²SCAN": ["0"]}}, "charge_transition_levels_eV": {"bare": {"+1/0": {"HSE06": -0.04, "HISS": 0.07, "TASK": -0.28, "r²SCAN": -0.25}, "0/−1": {"HSE06": 0.25, "HISS": 0.52, "TASK": 0.22, "r²SCAN": 0.05}}, "passivated": {"+1/0": {"HSE06": -1.27, "HISS": -1.27, "TASK": -1.48, "r²SCAN": -1.36}}}, "agreement_of_the_functionals": {"all_give_the_reaction_with_the_elements_one_sign": true}, "bare_at_mid-gap_in_HSE06": [{"charge": "−1", "net_spin_moment_mu_B": 0, "atoms": [{"atom": "Ge91", "bonds_angstrom": {"O165": 1.805, "Ge81": 2.592, "Ge88": 2.62}, "bond_angles_degrees": [89.6, 89.9, 95.8], "iao_charge": 0.42, "iao_charge_in_the_clean_stack": 0.62}], "largest_move_of_a_host_atom_angstrom": {"within 5 Å": 0.58, "beyond": 0.07}, "localised_orbitals": [{"eV": -0.16, "spin": "both", "filling": 1.0, "share_on_the_near_atoms": 0.59, "largest_shares": {"Ge91": 0.23, "Ge88": 0.09, "Ge81": 0.09, "O165": 0.05}}], "included_correction_for_periodic_images_eV": 0.02}], "passivated_in_HSE06": [{"charge": "+1", "net_spin_moment_mu_B": 1, "atoms": [{"atom": "Sb194", "bonds_angstrom": {"Ge81": 2.623, "Ge88": 2.631}, "bond_angles_degrees": [94.1], "iao_charge": 0.3}, {"atom": "Ge85", "bonds_angstrom": {"O165": 1.799, "Ge95": 2.43, "Ge80": 2.438, "Ge77": 2.472}, "bond_angles_degrees": [94.9, 107.0, 111.7, 112.5, 112.8, 116.8], "iao_charge": 0.41, "iao_charge_in_the_clean_stack": -0.12}, {"atom": "Ge94", "bonds_angstrom": {"O182": 1.727, "O165": 1.728, "Ge86": 2.481}, "bond_angles_degrees": [105.0, 114.0, 135.0], "iao_charge": 1.09, "iao_charge_in_the_clean_stack": 0.93}], "new_bonds_angstrom": {"Ge81–Sb194": 2.62, "Ge85–O165": 1.8, "Ge88–Sb194": 2.63}, "broken_bonds_angstrom": {"Ge85–Ge94": 3.28}, "largest_move_of_a_host_atom_angstrom": {"within 5 Å": 2.23, "beyond": 0.52}, "hirshfeld_spins": {"Sb194": 0.7}, "hyperfine_couplings_MHz": [{"atom": "Sb194", "isotope": "Sb-121", "isotropic": -211.5, "principal_values": [-693.8, -683.4, 742.7]}, {"atom": "O145", "isotope": "O-17", "isotropic": -25.5, "principal_values": [-31.1, -22.8, -22.7]}, {"atom": "Ge73", "isotope": "Ge-73", "isotropic": -26.5, "principal_values": [-28.8, -25.5, -25.0]}, {"atom": "Ge80", "isotope": "Ge-73", "isotropic": -12.0, "principal_values": [-14.2, -11.1, -10.8]}], "localised_orbitals": [{"eV": 0.41, "spin": "down", "filling": 0.0, "share_on_the_near_atoms": 0.62, "largest_shares": {"Sb194": 0.35}}], "included_correction_for_periodic_images_eV": 0.04}, {"charge": "0", "net_spin_moment_mu_B": 0, "atoms": [{"atom": "Sb194", "bonds_angstrom": {"O165": 1.94, "Ge81": 2.674, "Ge88": 2.694}, "bond_angles_degrees": [85.6, 93.4, 96.6], "iao_charge": 0.82}], "new_bonds_angstrom": {"Ge81–Sb194": 2.67, "Ge88–Sb194": 2.69, "O165–Sb194": 1.94}, "largest_move_of_a_host_atom_angstrom": {"within 5 Å": 0.27, "beyond": 0.05}, "included_correction_for_periodic_images_eV": 0.0, "near_atoms_angstrom": {"Sb194": [0.0, 0.0, 0.0], "O165": [-1.55, -1.14, -0.23], "Ge81": [1.53, -1.18, -1.85], "Ge88": [-1.19, 1.62, -1.79], "O156": [-0.78, 2.15, 1.99], "O145": [1.93, 2.06, 1.12], "O187": [-1.71, -1.41, 2.75], "Ge94": [-2.57, -2.51, -0.61], "O148": [1.09, -1.6, 3.09], "Ge126": [0.87, 2.63, 2.41], "O158": [2.45, -2.87, 0.99], "Ge90": [3.25, -2.31, -0.49], "Ge92": [2.85, 3.06, -0.12], "Ge73": [0.13, -2.63, -3.26], "Ge80": [-2.74, 0.25, -3.17], "Ge117": [-0.43, -1.49, 3.93], "Ge96": [-2.25, 3.6, -0.83]}}], "charges_tried_and_not_held_with_the_passivant": {"HSE06": {"+2": "a hole lay in the stack's own filled states, wholly or in part"}, "r²SCAN": {"+3": "a hole lay in the stack's own filled states, wholly or in part", "+2": "a hole lay in the stack's own filled states, wholly or in part"}}, "run_times": ["r²SCAN relaxation in our DFT code, 9 runs (192 to 193 atoms): 119 to 332 s each on 16 vCPUs (AMD EPYC).", "search of the defect's forms with the learned potential PET-MAD, 2 runs (192 atoms): 136 to 148 s each on 16 vCPUs (AMD EPYC, Intel Xeon).", "r²SCAN single point with a search for lower states in our DFT code, 4 runs (192 to 193 atoms): 159 to 287 s each on 16 vCPUs (AMD EPYC).", "r²SCAN rough single points on the proposed forms in our DFT code, 3 runs (192 atoms): 133 to 179 s each on 16 vCPUs (AMD EPYC, AMD EPYC 9755).", "HSE06 relaxation in our DFT code (193 atoms): 317 s on 32 vCPUs (AMD EPYC).", "HSE06 single point with a search for lower states in our DFT code, 4 runs (192 to 193 atoms): 43 to 56 s each on one H200.", "HSE06 relaxation in our DFT code, 3 runs (192 atoms): 20 to 33 s each on one H200.", "HISS single point with a search for lower states in our DFT code, 4 runs (192 to 193 atoms): 60 to 87 s each on one H200.", "TASK single point with a search for lower states in our DFT code, 4 runs (192 to 193 atoms): 150 to 266 s each on 16 vCPUs (AMD EPYC).", "r²SCAN relaxation in our DFT code, 14 runs (192 to 193 atoms): 13 to 24 s each on one H100.", "r²SCAN single point with a search for lower states in our DFT code, 3 runs (192 atoms): 14 to 30 s each on one H100.", "HSE06 relaxation in our DFT code, 3 runs (192 atoms): 19 to 33 s each on one H100.", "HSE06 single point with a search for lower states in our DFT code, 3 runs (192 atoms): 44 to 51 s each on one H100.", "HISS single point with a search for lower states in our DFT code, 2 runs (192 atoms): 59 to 63 s each on one H100.", "TASK single point with a search for lower states in our DFT code, 2 runs (192 atoms): 15 to 16 s each on one H100."]}